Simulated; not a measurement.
{"material": "amorphous P₁₁Se₆₂S₂₇", "nominal_atomic_percent": {"P": 11.0, "S": 27.0, "Se": 62.0}, "how_its_cells_were_made": "A learned potential (a NEP) cooled 6 melts of about 100 atoms (starting temperature 1200 K) at 0.7 K/ps, under 0.3 GPa, and another, PET-MAD, annealed them. VASP, in r²SCAN+rVV10 without spin, then relaxed each glass's atoms and volume at 0 K. The melts were cooled under a load, which was chosen to bring six trial glasses near their measured densities. So fast a quench leaves more disorder than a real glass has, and the composition may really crystallise or unmix.", "cell": "Number 6 of 6. One cell's values scatter about the glass's.", "atoms_in_the_cell": {"P": 12, "S": 27, "Se": 63}, "structure": {"method": "A learned potential's quench, last relaxed in r²SCAN+rVV10 by our DFT code.", "cubic_cell_side_angstrom": 14.506, "positions_angstrom": {"P": [[13.68, 1.08, 0.02], [8.56, 6.08, 10.7], [7.11, 14.27, 11.77], [2.45, 8.12, 3.84], [2.62, 3.3, 3.58], [5.04, 3.3, 8.89], [6.87, 1.87, 6.2], [11.03, 1.48, 12.49], [9.75, 5.78, 7.77], [13.96, 4.0, 3.78], [14.43, 10.49, 2.8], [8.04, 3.12, 11.82]], "S": [[14.26, 12.0, 1.61], [5.16, 1.68, 4.96], [13.16, 9.22, 13.34], [4.28, 4.43, 12.58], [7.9, 2.61, 4.47], [8.66, 7.03, 6.47], [11.7, 0.37, 14.18], [13.48, 3.16, 14.28], [6.64, 6.13, 10.37], [12.73, 2.91, 8.85], [7.55, 0.26, 7.03], [0.03, 3.76, 5.62], [6.81, 12.71, 10.67], [10.78, 12.26, 2.49], [8.81, 12.65, 2.64], [9.43, 4.14, 10.55], [3.83, 12.4, 0.99], [0.5, 0.1, 13.52], [5.2, 12.4, 7.7], [12.06, 5.89, 1.42], [6.72, 3.51, 7.55], [12.63, 8.02, 11.77], [9.77, 7.18, 9.4], [5.64, 5.27, 13.82], [13.98, 1.54, 9.54], [3.64, 9.31, 5.08], [1.05, 4.19, 2.42]], "Se": [[2.24, 4.55, 13.46], [8.15, 11.35, 5.78], [0.95, 7.54, 5.19], [0.0, 11.27, 10.66], [11.3, 10.42, 13.75], [5.23, 10.27, 3.82], [2.79, 14.03, 2.0], [7.37, 9.52, 4.48], [3.73, 1.12, 11.34], [11.23, 10.58, 3.94], [11.95, 5.83, 7.12], [3.75, 5.06, 4.55], [12.53, 9.16, 2.66], [5.23, 10.25, 7.95], [3.45, 9.57, 9.38], [3.21, 3.85, 7.65], [4.17, 12.81, 5.7], [0.35, 5.24, 10.42], [6.06, 7.33, 13.05], [12.85, 5.98, 3.49], [4.43, 9.83, 11.49], [10.9, 1.75, 7.88], [9.64, 3.81, 5.1], [2.82, 1.49, 0.66], [9.38, 2.62, 13.63], [11.02, 11.03, 7.85], [7.6, 11.19, 1.46], [0.74, 0.98, 7.71], [3.35, 6.14, 8.3], [9.9, 5.58, 1.41], [1.78, 13.67, 8.65], [11.5, 6.3, 12.56], [1.03, 6.26, 12.45], [9.22, 6.98, 12.69], [5.51, 0.81, 12.96], [12.33, 7.95, 6.25], [13.84, 0.77, 2.29], [12.79, 2.93, 12.2], [3.63, 0.52, 6.07], [1.08, 6.57, 8.66], [12.37, 9.19, 8.27], [4.68, 1.05, 9.23], [12.43, 2.48, 3.01], [12.82, 12.69, 11.46], [8.17, 1.27, 10.47], [2.43, 11.7, 13.89], [0.26, 11.84, 8.41], [3.86, 12.04, 12.06], [5.63, 8.54, 0.56], [3.79, 6.58, 2.76], [4.13, 3.03, 1.87], [8.43, 13.94, 13.65], [11.68, 14.13, 7.7], [1.68, 9.22, 2.0], [6.94, 7.34, 2.12], [9.2, 6.04, 4.5], [0.23, 10.9, 5.05], [8.34, 11.6, 13.76], [9.18, 7.89, 1.61], [0.01, 13.25, 5.11], [10.97, 11.29, 11.58], [8.67, 10.68, 7.96], [12.27, 13.83, 5.38]]}}, "density": {"method": "The volume that VASP's r²SCAN+rVV10 gave after the learned potential's quench.", "known_error": "It was about 4% under the measured density in 32 chalcogenide glasses and films.", "g_per_cm3": 3.38}, "thermal_conductivity": {"method": "Calculated by the harmonic theory of Allen and Feldman, in r²SCAN+rVV10 without spin, by our plane-wave PAW DFT code. That relaxed the cell's atoms again at its volume, to 0.003 eV/Å, and found its force constants by perturbation theory, at 300 eV and Γ. They were interpolated to 4×4×4 wavevectors, with the long-ranged forces of the Born charges. A mode's diffusivity sums its couplings to the others by the heat flux, and we gave that sum's delta function a Gaussian's standard deviation of 0.43 meV, which is four spacings of the lower half of the modes. The modes have Bose–Einstein statistics, and the structure is frozen at every temperature. Anharmonicity, the long free paths of sound waves, any electrons' heat and a film's interfaces are left out.", "known_error": "It usually reads low, and it failed its check on changes. For about 35 chalcogenide glasses and films at room temperature, it gave a median of about 0.75 of the measured value, and 0.6 to 1.15 for eight in ten. Most bulk selenides read about 0.7, as did Ge₂Sb₂Te₅, the best-measured film, while one laboratory's films and two Te-rich glasses mostly read high. It followed the changes among bulk Ge–Ga–Se glasses, but among like tellurides it did worse than assuming none. Other temperatures are unchecked, and many such glasses soften or crystallise below 600 K.", "cautions": ["Some of these results are doubtful; see the notes after them."], "at_300_k_w_per_m_k": 0.129, "along_x_y_and_z_at_300_k_w_per_m_k": [0.123, 0.137, 0.127], "by_temperature_w_per_m_k": {"100 K": 0.119, "150 K": 0.124, "200 K": 0.127, "250 K": 0.128, "300 K": 0.129, "400 K": 0.13, "500 K": 0.13, "600 K": 0.13}, "notes_on_the_results": {"cautions": ["In this cell, some interpolated modes away from Γ are imaginary, and are left out."]}}, "dielectric_response": {"method": "Perturbation theory in r²SCAN+rVV10 by our DFT code, on one shifted k-point, with the ions' part from the harmonic modes at Γ. One soft mode can dominate that part in a cell.", "known_error": "These weren't checked against measurements, and defect levels in a quenched cell's gap can inflate them. In 99 chalcogenide cells the electronic constant was a median 6% above that of a method in VASP, and the static one 9%.", "electronic_dielectric_constant": 6.09, "static_dielectric_constant": 7.61, "mean_born_charges_e": {"P": 1.99, "S": -0.73, "Se": -0.07}}, "run_times": ["r²SCAN+rVV10 relaxation, perturbation theory with a field and Allen–Feldman sums in our DFT code (102 atoms): 875 s on 16 vCPUs (AMD EPYC)."]}